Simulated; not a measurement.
{"formula": "Ba2SrTe3", "space_group": "Immm", "property": "band gap", "method": {"name": "HSE06, without phonons or spin–orbit coupling, but for the values that name the coupling", "program": "dft", "known_error": "In our tests on 150 semiconductors to which it gave 1 to 4 eV, HSE06 missed the measured gap by 0.3 eV on average, and was up to about 1 eV too narrow in ionic ones."}, "notes": ["HSE06's band edges were sought on its k-mesh, at points where the ground state's bands lie at or near their edges, and where its own levels pointed to a narrower gap. So a place that symmetry doesn't fix is usually taken from those bands, and is only rough.", "The change that spin–orbit coupling makes to the gap is from HSE06 made self-consistent with it.", "In our tests on 16 gaps under 4 eV, HSE06 with the coupling was 0.2 eV narrower than measured on average, and it can be 1 eV narrower in an ionic crystal.", "Coordinates of k are in the reciprocal axes of the conventional cell."], "structure": {"cell": {"a": 4.873, "b": 6.917, "c": 14.644}, "sites": [["Ba", "4i", 0, 0, 0.3322], ["Sr", "2a", 0, 0, 0], ["Te", "2d", 0.5, 0, 0.5], ["Te", "4j", 0.5, 0, 0.1593]], "relaxed_in": "r²SCAN+rVV10", "starting_structure": "a calculated one from the Alexandria database"}, "values": {"band_gap_eV": 2.33, "gap_type": "indirect", "valence_top_at": "Γ", "conduction_bottom_at": "zone-boundary point k = (0, 0, 1)", "least_direct_gap_eV": 2.75, "least_direct_gap_at": "near k = (0, 0, 0.83)", "band_gap_with_spin_orbit_eV": 2.03, "least_direct_gap_with_spin_orbit_eV": 2.57}, "ground_state": {"method": "r²SCAN+rVV10", "program": "dft", "energy_above_hull_meV_per_atom": 11, "band_gap_eV": 1.94, "band_gap_with_spin_orbit_eV": 1.68, "magnetic_order": "none"}, "run_times": {"this_property": ["HSE06 single point with band energies, 3 runs (6 atoms): from 7 s (16 k-points, bands at 1 k-point) to 15 s (48 k-points, bands at 4 k-points) on 16 vCPUs (AMD EPYC), summing to 34 s.", "HSE06+SOC single point with band energies (6 atoms, 16 k-points, bands at 1 k-point): 25 s on 16 vCPUs (AMD EPYC).", "Together these used 16 vCPU-minutes."]}}